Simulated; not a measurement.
{"material": "amorphous SiO₂/largely crystalline HfO₂ with an oxide layer of 75% Y and 25% Ge", "family": "dipole layers between amorphous silica and largely crystalline hafnia", "design": {"dopant": "Y", "codopant": "Ge", "share": 25}, "added_cations_1e14_per_cm2": {"Ge": 1.81, "Y": 5.44}, "method": "Learned potentials made this structure. NEP89 quenched the two films, and PET-MAD relaxed them, and then, with every mass set to 25 u, melted the middle of the stack at 5000 K, held it at 3200 K for 4.5 ps, cooled it to 1400 K in 9 ps and then to 100 K, and relaxed it. r²SCAN at 500 eV (PAW, Γ point, dipole correction) then relaxed it for up to 12 steps, towards 0.12 eV/Å. Atoms tagged 0 stayed where the potentials put them, and those tagged 2 moved as one body. The undoped stacks' and crystalline oxides' values were calculated beforehand in the DFT code, with the same PAW files. A threshold shift is the vacuum step of a blank, which is the same stack with a layer of HfO₂, less this stack's.", "check_against_measurements": "This method missed its check: for six elements, differences between mean shifts were 0.32 V off, where 0.25 was allowed and predicting no change gives 0.44. That supports a large change's direction, and not its size. The other quantities are unchecked. No measured shift was compared for Ge. Measured with Y alone, in other stacks: −0.14 V for 0.1 nm of its oxide, and −0.22 V for 0.7 nm (Zheng et al., IEEE Transactions on Electron Devices, 2022).", "limits": "There is no silicon channel, gate metal or fixed charge, and the layer was put at the interface by hand. The potentials have no explicit long-range electrostatics. PET-MAD's energies favour large dipoles more than r²SCAN's do, so it probably exaggerates differences between layers. The slab's free faces can set its gap. The melt's height is fixed by an assumed volume for each oxide, which the added thickness mostly repeats.", "note": "This is one small glass. Its step scatters from glass to glass by 0.6 to 1.2 V, depending on the layer, so only the mean of many is a prediction. A state's shares are as the DFT code divides it among the atoms, and another division would give other shares.", "zero_of_the_shifts": "The blank only adds HfO₂ to HfO₂, which should shift nothing, yet its vacuum step lies 0.26 ± 0.05 V from that of the stack with no layer, for an unknown cause. So the zero of these shifts is unsure by about that much, and those from the blank were mostly more negative than the measured ones.", "threshold_shift_of_all_cells_V": {"mean": -0.322, "standard_error": 0.075, "cells": 128, "mean_from_the_stack_with_no_layer": -0.057}, "r2SCAN": {"vacuum_step_hafnia_less_silica_eV": -0.733, "slab_gap_eV": 4.315, "highest_filled_state_shares": {"O": 0.95, "Si": 0.0, "Hf": 0.05, "Y": 0.0, "Ge": 0.0}, "lowest_empty_state_shares": {"O": 0.63, "Si": 0.06, "Hf": 0.14, "Y": 0.12, "Ge": 0.06}, "threshold_shift_V": -0.86, "largest_force_left_eV_per_angstrom": 0.109, "dopants": {"Ge": {"effective_coordination_number": 4.48, "oxygen_bond_angstrom": 1.805, "share_of_its_oxygens_on_Si": 0.0, "share_of_its_oxygens_on_Hf": 0.78}, "Y": {"effective_coordination_number": 5.24, "oxygen_bond_angstrom": 2.262, "share_of_its_oxygens_on_Si": 0.31, "share_of_its_oxygens_on_Hf": 0.59}}, "Si_O_Si_bridges": 45, "oxygens_on_one_Si": 6, "O_O_bonds": 0}, "structure_from_the_learned_potentials": {"cell_angstrom": [10.5, 10.5, 29.0], "elements": "O O O Si O Si O Si O O O Si Si O Si O Si O O Si O O O Si Si O O O Si Si O Si O Si O Si O Si O Si O O Si O Si O O O O Si O O O O O O O O O O Si O Si O Si O O O O O Si O O O O O Hf O Hf Hf Hf Hf O O O O Hf O O Hf O O Hf O O Hf O O Hf O O O Hf O O O O Hf O Hf Hf O O O Hf O Hf O Hf O Hf O O Hf O O O O O O O O O O Hf Hf O Hf O Hf O O Hf O Y O O Y Y Ge Ge O O O O O O O O O O O Y Y Y", "tags": "000101100101110000010110110111000110101010011011010010101100001101010001111121112211212122222212221121112121221222111212111222212112112122122112111111111111111111111", "positions_angstrom": [[5.747, 2.725, 7.532], [1.735, 3.892, 5.563], [0.318, 4.396, 7.71], [6.032, 3.391, 8.967], [6.294, 5.914, 7.392], [4.69, 5.143, 11.006], [1.469, 3.724, 10.088], [0.259, 4.372, 6.083], [9.318, 0.576, 5.302], [7.868, 5.772, 12.051], [5.131, 6.697, 5.296], [0.272, 8.684, 11.726], [0.665, 4.889, 9.253], [1.661, 3.324, 12.866], [8.843, 1.992, 5.962], [10.344, 5.91, 5.679], [7.461, 5.685, 8.494], [9.013, 8.357, 5.942], [1.593, 8.544, 7.666], [6.304, 9.567, 11.028], [6.5, 4.325, 5.341], [5.679, 8.991, 9.652], [1.289, 9.008, 12.881], [5.953, 2.95, 5.943], [1.677, 7.895, 9.152], [7.16, 8.328, 11.8], [3.918, 0.04, 8.529], [9.927, 5.283, 10.31], [9.556, 5.742, 11.839], [4.272, 8.964, 8.865], [9.634, 3.344, 5.472], [9.035, 6.769, 6.144], [1.346, 0.962, 8.334], [2.364, 3.59, 11.48], [3.603, 2.473, 11.319], [6.416, 5.857, 5.763], [0.596, 8.566, 10.154], [2.049, 9.017, 6.183], [5.952, 2.272, 10.134], [10.226, 0.905, 8.365], [7.295, 6.659, 9.738], [4.352, 7.884, 7.635], [3.193, 3.701, 6.292], [1.495, 6.286, 9.091], [6.898, 6.831, 11.263], [0.735, 9.336, 5.326], [3.11, 8.311, 9.794], [5.314, 6.57, 11.396], [9.304, 1.963, 7.531], [5.203, 2.545, 11.561], [8.743, 6.346, 7.716], [9.842, 10.011, 7.638], [9.848, 4.697, 13.005], [4.4, 3.028, 5.378], [7.458, 0.118, 10.664], [3.531, 5.275, 6.772], [5.009, 4.601, 9.485], [2.446, 3.047, 16.116], [7.236, 1.981, 5.627], [2.794, 10.474, 6.291], [9.833, 9.723, 6.038], [7.792, 6.409, 5.188], [8.899, 0.658, 11.162], [8.778, 1.877, 12.162], [3.943, 6.858, 6.399], [9.821, 1.008, 9.904], [7.516, 4.09, 8.811], [9.967, 7.288, 12.127], [2.828, 7.73, 5.585], [3.059, 2.506, 7.414], [2.815, 0.906, 7.643], [5.196, 10.027, 12.058], [2.156, 7.918, 20.028], [5.779, 5.447, 20.09], [7.355, 5.054, 18.217], [5.68, 2.797, 20.147], [0.457, 5.59, 23.381], [3.155, 5.057, 11.429], [5.762, 9.138, 18.541], [2.466, 3.798, 18.135], [2.208, 8.255, 22.277], [7.456, 5.591, 23.381], [3.476, 0.247, 14.569], [4.281, 10.399, 17.792], [7.457, 6.844, 21.798], [4.024, 2.428, 18.07], [9.206, 8.254, 22.28], [2.372, 2.77, 19.988], [7.454, 4.12, 21.994], [5.703, 3.004, 22.283], [0.455, 9.37, 21.994], [9.204, 4.443, 23.809], [7.457, 0.339, 23.387], [7.454, 1.593, 21.806], [9.228, 7.894, 20.177], [0.456, 0.338, 23.388], [5.711, 9.692, 23.809], [2.206, 4.441, 23.811], [7.493, 1.3, 19.581], [9.177, 1.681, 17.9], [7.459, 9.372, 21.99], [5.772, 0.163, 19.911], [8.999, 3.701, 18.398], [7.396, 7.845, 18.242], [5.701, 1.636, 23.76], [9.005, 0.03, 20.003], [2.204, 6.884, 23.749], [0.484, 6.564, 19.735], [5.706, 6.886, 23.751], [3.955, 5.591, 23.379], [3.688, 1.44, 16.313], [3.952, 4.118, 21.991], [9.204, 9.69, 23.812], [9.208, 1.634, 23.76], [2.417, 9.318, 18.123], [7.401, 10.313, 17.894], [5.354, 0.318, 13.933], [2.203, 1.631, 23.762], [7.543, 6.48, 19.712], [5.703, 4.445, 23.805], [9.076, 9.136, 18.571], [2.032, 0.366, 16.772], [5.619, 1.567, 15.55], [2.204, 3.001, 22.286], [0.456, 6.843, 21.796], [3.956, 6.844, 21.796], [2.208, 9.689, 23.807], [2.141, 5.522, 19.242], [9.208, 6.884, 23.753], [9.35, 5.348, 19.736], [1.78, 8.21, 16.34], [0.456, 1.591, 21.804], [10.303, 7.238, 17.941], [0.883, 5.416, 15.983], [9.204, 3.003, 22.285], [3.987, 6.536, 19.635], [3.953, 1.592, 21.804], [5.709, 8.255, 22.277], [5.686, 7.956, 20.183], [3.958, 0.338, 23.387], [3.96, 9.371, 21.993], [6.972, 2.718, 18.062], [4.016, 1.296, 19.719], [0.456, 4.118, 21.994], [0.409, 1.271, 19.464], [0.476, 3.499, 18.152], [9.754, 7.675, 15.21], [7.928, 3.462, 13.188], [8.715, 8.992, 13.951], [5.868, 4.072, 18.804], [0.44, 7.04, 16.291], [2.419, 0.137, 19.687], [5.966, 1.922, 12.829], [0.403, 9.763, 18.34], [5.577, 4.118, 11.942], [4.352, 4.893, 18.22], [9.712, 0.042, 15.027], [9.573, 9.831, 11.909], [4.08, 7.9, 18.176], [8.84, 3.034, 15.054], [6.929, 9.887, 14.664], [8.987, 2.766, 20.157], [0.612, 3.704, 14.74], [7.973, 1.202, 16.093], [1.351, 9.871, 14.923]]}, "structure_after_r2SCAN": {"cell_angstrom": [10.5, 10.5, 29.0], "elements": "O O O Si O Si O Si O O O Si Si O Si O Si O O Si O O O Si Si O O O Si Si O Si O Si O Si O Si O Si O O Si O Si O O O O Si O O O O O O O O O O Si O Si O Si O O O O O Si O O O O O Hf O Hf Hf Hf Hf O O O O Hf O O Hf O O Hf O O Hf O O Hf O O O Hf O O O O Hf O Hf Hf O O O Hf O Hf O Hf O Hf O O Hf O O O O O O O O O O Hf Hf O Hf O Hf O O Hf O Y O O Y Y Ge Ge O O O O O O O O O O O Y Y Y", "tags": "000101100101110000010110110111000110101010011011010010101100001101010001111121112211212122222212221121112121221222111212111222212112112122122112111111111111111111111", "positions_angstrom": [[5.747, 2.725, 7.532], [1.735, 3.892, 5.563], [0.318, 4.396, 7.71], [6.032, 3.38, 8.97], [6.294, 5.914, 7.392], [4.634, 5.065, 11.017], [1.46, 3.686, 10.024], [0.259, 4.372, 6.083], [9.318, 0.576, 5.302], [7.764, 5.74, 12.012], [5.131, 6.697, 5.296], [0.198, 8.601, 11.648], [0.65, 4.872, 9.249], [1.537, 3.149, 12.752], [8.843, 1.992, 5.962], [10.344, 5.91, 5.679], [7.461, 5.685, 8.494], [9.013, 8.357, 5.942], [1.593, 8.544, 7.666], [6.279, 9.573, 10.892], [6.5, 4.325, 5.341], [5.715, 8.947, 9.521], [1.275, 8.839, 12.752], [5.953, 2.95, 5.943], [1.665, 7.878, 9.144], [7.038, 8.319, 11.746], [3.918, 0.04, 8.529], [9.881, 5.223, 10.272], [9.454, 5.668, 11.792], [4.254, 8.961, 8.849], [9.634, 3.344, 5.472], [9.035, 6.769, 6.144], [1.346, 0.962, 8.334], [2.313, 3.489, 11.429], [3.571, 2.399, 11.25], [6.416, 5.857, 5.763], [0.525, 8.535, 10.076], [2.049, 9.017, 6.183], [5.958, 2.24, 10.109], [10.226, 0.905, 8.365], [7.261, 6.668, 9.717], [4.352, 7.884, 7.635], [3.193, 3.701, 6.292], [1.493, 6.267, 9.102], [6.807, 6.806, 11.226], [0.735, 9.336, 5.326], [3.093, 8.313, 9.784], [5.234, 6.512, 11.373], [9.304, 1.963, 7.531], [5.167, 2.453, 11.524], [8.743, 6.346, 7.716], [9.842, 10.011, 7.638], [9.716, 4.61, 12.95], [4.4, 3.028, 5.378], [7.477, 0.078, 10.57], [3.531, 5.275, 6.772], [4.984, 4.562, 9.486], [2.262, 2.786, 15.844], [7.236, 1.981, 5.627], [2.794, 10.474, 6.291], [9.833, 9.723, 6.038], [7.792, 6.409, 5.188], [8.891, 0.62, 11.146], [8.718, 1.811, 12.169], [3.943, 6.858, 6.399], [9.834, 1.005, 9.908], [7.516, 4.09, 8.811], [9.834, 7.231, 12.017], [2.828, 7.73, 5.585], [3.059, 2.506, 7.414], [2.815, 0.906, 7.643], [5.071, 10.091, 11.77], [1.892, 7.619, 19.688], [5.52, 5.123, 19.776], [7.075, 4.736, 17.884], [5.432, 2.482, 19.829], [0.192, 5.27, 23.057], [3.106, 4.956, 11.453], [5.523, 8.832, 18.24], [2.21, 3.518, 17.863], [1.943, 7.934, 21.952], [7.191, 5.271, 23.057], [3.261, -0.023, 14.369], [4.03, 10.104, 17.522], [7.192, 6.523, 21.473], [3.803, 2.16, 17.82], [8.941, 7.934, 21.955], [2.068, 2.451, 19.657], [7.189, 3.799, 21.669], [5.438, 2.683, 21.959], [0.19, 9.049, 21.669], [8.94, 4.123, 23.484], [7.192, 0.018, 23.063], [7.189, 1.272, 21.481], [8.97, 7.563, 19.848], [0.191, 0.017, 23.063], [5.446, 9.371, 23.484], [1.941, 4.12, 23.486], [7.259, 0.998, 19.293], [8.949, 1.361, 17.634], [7.194, 9.052, 21.666], [5.525, -0.156, 19.615], [8.74, 3.399, 18.03], [7.15, 7.527, 17.916], [5.436, 1.315, 23.435], [8.75, -0.296, 19.708], [1.939, 6.563, 23.424], [0.216, 6.235, 19.422], [5.441, 6.566, 23.427], [3.69, 5.27, 23.055], [3.456, 1.167, 16.089], [3.688, 3.797, 21.667], [8.939, 9.369, 23.487], [8.943, 1.313, 23.435], [2.185, 9.011, 17.9], [7.155, 10.014, 17.595], [5.134, 0.126, 13.748], [1.938, 1.31, 23.438], [7.285, 6.157, 19.383], [5.438, 4.125, 23.481], [8.827, 8.833, 18.268], [1.76, 0.174, 16.602], [5.388, 1.337, 15.346], [1.939, 2.68, 21.962], [0.191, 6.522, 21.472], [3.691, 6.523, 21.472], [1.944, 9.368, 23.482], [1.897, 5.207, 18.991], [8.943, 6.564, 23.429], [9.09, 5.029, 19.375], [1.619, 7.997, 16.09], [0.191, 1.27, 21.48], [10.085, 6.925, 17.619], [0.891, 5.233, 15.704], [8.939, 2.682, 21.961], [3.748, 6.221, 19.321], [3.688, 1.271, 21.48], [5.444, 7.934, 21.953], [5.444, 7.63, 19.856], [3.693, 0.018, 23.062], [3.696, 9.05, 21.668], [6.725, 2.388, 17.746], [3.78, 0.973, 19.427], [0.191, 3.797, 21.67], [0.162, 0.943, 19.163], [0.209, 3.289, 17.699], [9.645, 7.473, 14.931], [7.78, 3.395, 13.172], [8.469, 8.768, 13.777], [5.604, 3.752, 18.479], [0.314, 6.808, 16.008], [2.178, -0.175, 19.444], [5.898, 1.809, 12.794], [0.158, 9.437, 18.059], [5.53, 4.034, 11.935], [4.095, 4.606, 17.893], [9.429, -0.166, 14.825], [9.524, 9.764, 11.867], [3.846, 7.596, 17.875], [8.622, 2.929, 15.043], [6.646, 9.614, 14.456], [8.744, 2.469, 19.826], [0.458, 3.475, 14.634], [7.698, 0.96, 15.877], [1.09, 9.688, 14.766]]}, "run_times": ["melt and quench of 2 cells with the learned potential PET-MAD, 64 runs (165 atoms): 2,286 to 6,324 s each on 4 vCPUs (AMD EPYC, Intel Xeon).", "r²SCAN relaxation, 128 runs (165 atoms): 93 to 1,275 s each on 16 vCPUs (AMD EPYC, Intel Xeon).", "HSE06 single point, 4 runs (165 atoms): 415 to 929 s each on 16 vCPUs (AMD EPYC, Intel Xeon)."]}